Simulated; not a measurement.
{"formula": "InF3", "space_group": "Im-3", "property": "spin–orbit splittings at the band edges", "method": {"name": "r²SCAN with spin–orbit coupling", "program": "dft", "known_error": "In our tests on 11 semiconductors with no atom heavier than tellurium, r²SCAN's split-off energies were typically 5% under the measured ones (in Carrier and Wei, arXiv:cond-mat/0403409), while its gaps are usually too narrow, and its spin splittings have had only one test against measurement (Sakano et al., arXiv:1205.3005)."}, "notes": ["The bands, and so the gap, were made self-consistent with spin–orbit coupling, with no atom moved.", "The crystal has an inversion, which with time reversal keeps every level twofold, so no band's spins are split.", "The remaining notes are on the crystal's structure and ground state.", "The gap of a halide in r²SCAN is typically 25 to 35% too narrow, by our tests."], "values": {"r²SCAN_gap_without_the_coupling_eV": 5.12, "r²SCAN_gap_with_the_coupling_eV": 5.12, "valence_top_at": "H", "conduction_bottom_at": "Γ", "valence_spin_splitting_meV": 0, "valence_spin_splitting_coefficient_α_eV_Å": 0, "conduction_spin_splitting_meV": 0, "conduction_spin_splitting_coefficient_α_eV_Å": 0}, "measured": ["Measured on InF3 (R-3c): band gap 8.2 eV."], "structure": {"cell": {"a": 8.01}, "sites": [["In", "8c", 0.25, 0.25, 0.25], ["F", "24g", 0, 0.1986, 0.2932]], "relaxed_in": "r²SCAN", "starting_structure": "a calculated one from the Open Quantum Materials Database"}, "ground_state": {"method": "r²SCAN", "program": "dft", "energy_above_hull_meV_per_atom": 7, "magnetic_order": "none"}, "notes_on_the_results": {"notes": ["Without the coupling, the valence edge at Γ is a threefold level. With it, the second pair of levels there lies 3.0 meV lower than the first, and the third 3.0 meV lower. The closest fit to one threefold level has a split-off energy of 3.0 meV. That doesn't count as a value, since without the coupling another level lies only 78 meV beyond it, and may be among those pairs.", "Without the coupling, the conduction edge isn't a threefold level that lies clear of the other bands, so it gets no split-off energy.", "The remaining notes are on the crystal's structure and ground state.", "The crystal lies 7 meV per atom above another structure of this formula, a measured one (COD 1535574) in space group R-3c."]}, "run_times": {"this_property": ["r²SCAN+SOC single point with band energies (16 atoms, 32 k-points, with a search for the band edges over many further k-points): 7 s on 16 vCPUs (AMD EPYC)."]}}